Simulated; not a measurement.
{"formula": "CdS", "space_group": "P6_3mc", "property": "vacancy", "of": {"defect": "Cd vacancy", "charge": 0}, "method": {"name": "r²SCAN+rVV10 supercell, relaxed in a fixed cell", "program": "dft", "known_error": "In 25 pure metals the vacancy's energy was 0.3 eV from the measured one on average and up to 1.1 eV off, and five vacancies other than O's in compounds with a gap were 0.2 to 1.1 eV too low; no alloy or metallic compound was checked, and of magnetic compounds only two oxides, whose O vacancies were 0.3 and 0.9 eV too high."}, "notes": ["It is in a supercell of 72 atoms that repeats every 12.4 Å.", "In the compound the chemical potential of Cd is at most its element's, and wherever it is lower, the vacancy costs less by as much.", "Only the neutral defect was calculated, though in a crystal with a gap a charged one may cost less.", "The remaining notes are on the crystal's structure and ground state.", "The gap in r²SCAN+rVV10 is typically 20 to 30% too narrow, by our tests."], "caution": "Some of these results are doubtful; see the notes after them.", "structure": {"cell": {"a": 4.145, "c": 6.733}, "sites": [["Cd", "2b", "1/3", "2/3", 0], ["S", "2b", "1/3", "2/3", 0.377]], "relaxed_in": "r²SCAN+rVV10", "starting_structure": "a measured one from the Crystallography Open Database"}, "values": {"formation_energy_with_its_atom_put_in_its_element_eV": 4.4, "element_as": "hcp Cd (space group P6_3/mmc)", "change_of_net_moment_muB": 0.0}, "ground_state": {"method": "r²SCAN+rVV10", "program": "dft", "energy_above_hull_meV_per_atom": 0, "magnetic_order": "none"}, "notes_on_the_results": {"notes": ["With no atom moved, it would take 4.85 eV in a run without spin, and perhaps far less with spin.", "Relaxing moves the nearest atoms: 4 S by 0.06 to 0.99 Å inwards. That counts only the distance from the site, and the whole move is up to 1.40 Å. The distances that shorten by 0.4 Å or more, to under 3.6 Å, are 1 S–S from 4.13 to 2.13 Å, 1 Cd–Cd from 4.13 to 3.59 Å, 1 Cd–S from 4.19 to 3.26 Å, 1 Cd–S from 4.19 to 3.56 Å and 2 S–S from 4.14 to 3.58 Å. One further Cd atom moves by 0.7 Å.", "The crystal's gap in r²SCAN+rVV10 is 1.61 eV, and the vacancy leaves no level deep in it, and no free electrons or holes.", "A learned potential (PET-OMat) gave DFT its first guess, and found no other low minimum by pushing the atoms around this vacancy. Two further starting structures for DFT had a new bond between two of the vacancy's anions. One of those gave the lowest form. Also relaxed: the same site from a starting structure with bonded anions, 0.06 eV higher (its largest move is S's 1.02 Å and its shortest new contact is S–S at 2.12 Å); the same site from its first guess, 0.19 eV higher (its largest move is S's 0.22 Å)."]}, "run_times": {"this_property": ["The learned potential PET-OMat, relaxations of a supercell with a vacancy (71 atoms, 1 defect position): 34 s on 16 vCPUs (Intel Xeon).", "r²SCAN+rVV10 relaxation in a fixed cell, 5 runs (2×2×2 k-mesh): from 43 s (71 atoms, 5 steps) to 1.7 min (72 atoms, 6 steps) on 16 vCPUs (AMD EPYC), summing to 7.0 min.", "r²SCAN+rVV10 single point, 10 runs (71 atoms): from 36 s (2×2×2 k-mesh) to 98 s (18 k-points) on 16 vCPUs (AMD EPYC), summing to 12 min.", "r²SCAN+rVV10 single point, 2 runs (4 atoms): 6 s (144 k-points) and 6 s (324 k-points) on 4 vCPUs (AMD EPYC).", "Together these used 5.2 vCPU-hours.", "Its runs, timed or not, include those on the perfect crystal, but not any shared ones behind its element's energy."]}}